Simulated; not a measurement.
{"formula": "C5H6N6", "space_group": "P2/c", "property": "relaxed structure and formation energy", "method": {"name": "r²SCAN+rVV10", "program": "dft", "known_error": "On molecular and organic crystals with hydrogen in our tests, none with a Hubbard U, it put 14 formation energies 0.1 eV per atom below their measured enthalpies, and made volumes 5% too small, on average. Its competing phases and elements may have used any of our builds. Put on one zero, their energies agreed within 0.13 meV per atom in nine of ten, but about one magnetic run in fifty ended in another state."}, "notes": ["The hull is built from a list of measured and predicted phases of these elements, in the same method. Most of those were relaxed by a learned potential and then loosely by DFT, which in a few left the potential's cell as it was.", "The formation energy leaves out zero-point energy, which matters with so much hydrogen.", "The cohesive energy is relative to free atoms, and not to free molecules.", "An organic compound can lie far above the hull and still keep, since its bonds change only over high barriers.", "The groups are judged by their atoms' distances, and leave out bonds to metals.", "A label such as C1 counts that element's sites, in the structure's order.", "The formation energy is relative to graphite, H₂ molecules and N₂ molecules.", "Our list of phases has no other structure of this formula, so none was compared.", "In a crystal of molecules, the gap in r²SCAN+rVV10 was typically 35 to 45% narrower than by G₀W₀ in our tests."], "structure": {"cell": {"a": 12.353, "b": 4.066, "c": 16.006, "beta": 127.56}, "sites": [["C", "2e", 0, 0.0489, 0.25], ["C", "2f", 0.5, 0.7072, 0.25], ["C", "4g", 0.125, 0.4385, 0.653], ["C", "4g", 0.2107, 0.3464, 0.3005], ["C", "4g", 0.2826, 0.2184, 0.0358], ["C", "4g", 0.4645, 0.032, 0.5926], ["H", "4g", 0.0693, 0.1031, 0.8192], ["H", "4g", 0.115, 0.2937, 0.5921], ["H", "4g", 0.1935, 0.3745, 0.9883], ["H", "4g", 0.2769, 0.2648, 0.3815], ["H", "4g", 0.4251, 0.4408, 0.7482], ["H", "4g", 0.4462, 0.1382, 0.8946], ["N", "4g", 0.0229, 0.386, 0.1357], ["N", "4g", 0.0802, 0.2475, 0.2315], ["N", "4g", 0.2423, 0.454, 0.7534], ["N", "4g", 0.3124, 0.0663, 0.1204], ["N", "4g", 0.3728, 0.1651, 0.0148], ["N", "4g", 0.4297, 0.0929, 0.656]], "relaxed_in": "r²SCAN+rVV10", "before_relaxation": {"source": "a measured one from the Crystallography Open Database", "space_group": "P2/c", "cell": {"a": 12.529, "b": 4.181, "c": 16.306, "beta": 127.92}, "sites": [["C", "2e", 0, 0.0734, 0.25], ["C", "2f", 0.5, 0.7101, 0.25], ["C", "4g", 0.127, 0.4288, 0.6575], ["C", "4g", 0.211, 0.3514, 0.3008], ["C", "4g", 0.2837, 0.2053, 0.0373], ["C", "4g", 0.4627, 0.0414, 0.5936], ["H", "4g", 0.0636, 0.06, 0.8113], ["H", "4g", 0.1168, 0.305, 0.6008], ["H", "4g", 0.2056, 0.344, 0.9956], ["H", "4g", 0.2692, 0.275, 0.3703], ["H", "4g", 0.4332, 0.416, 0.7472], ["H", "4g", 0.4628, 0.13, 0.8959], ["N", "4g", 0.0238, 0.4089, 0.1393], ["N", "4g", 0.0804, 0.267, 0.233], ["N", "4g", 0.2445, 0.4551, 0.756], ["N", "4g", 0.314, 0.0628, 0.1215], ["N", "4g", 0.3718, 0.1488, 0.0161], ["N", "4g", 0.4303, 0.095, 0.657]]}}, "values": {"formation_energy_eV_per_atom": 0.051, "energy_above_hull_meV_per_atom": 254, "cohesive_energy_eV_per_atom": 4.73, "band_gap_eV": 5.01, "gap_is_direct": true, "least_direct_gap_eV": 5.01, "density_g_per_cm3": 1.56, "volume_Å3_per_atom": 9.37, "magnetic_order": "none", "covalent_groups_of_non_metals_per_formula_unit": {"C5H6N6": 1}, "dimensions_of_bonding": 0, "is_polar": false, "nearest_neighbours_Å": {"C–H": 1.08, "C–N": 1.32}, "neighbours": {"C1 and C2": "2 H at 1.09 Å (111 to 113° apart) and 2 N at 1.44 Å (N–C–N 111 to 112°)", "C3, C4, C5 and C6": "1 H at 1.08 Å and 2 N at 1.32 to 1.36 Å (N–C–N 110 to 115°)", "H1, H2, H3, H4, H5 and H6": "1 C at 1.08 to 1.09 Å", "N1 and N4": "1 C at 1.32 Å and 1 N at 1.36 Å (C–N–N 102°)", "N2 and N6": "2 C at 1.34 to 1.44 Å and 1 N at 1.36 Å", "N3 and N5": "2 C at 1.32 to 1.36 Å (103° apart)"}, "lowest_mixture_of_other_formulas": [{"formula": "C3H6N6", "space_group": "P2_1/c", "share_of_atoms": 0.882, "formation_energy_eV_per_atom": -0.23}, {"formula": "C", "share_of_atoms": 0.118}], "energy_above_that_mixture_meV_per_atom": 254}, "measured": ["Measured at 153 K: a = 12.529 Å, b = 4.181 Å, c = 16.306 Å and β = 127.92° (Effendy et al., Inorganic Chemistry, 2002; COD 4312899). The relaxed volume is 5.4% smaller. In the measured cell, the relaxed fractional coordinates put every atom but H within 0.11 Å of its measured place, and every H within 0.21 Å. A measured place of H is often rough, above all where it was found with X-rays, which hardly see H and put it too near the atom that it is bonded to.", "Measured: volume 9.91 Å³/atom (153 K, diffraction)."], "notes_on_the_results": {"notes": ["DFT reaches this structure both by itself and after a learned potential has taken the relaxation's first steps. No distortion of lower symmetry was looked for, except any that an order of spins or orbitals brings, so the crystal may be unstable against one.", "Its volume ends 5% smaller than in the measured structure from which it began. The calculation leaves out thermal and zero-point expansion.", "The strongest bonds, judged by their lengths, form separate C₅H₆N₆ groups, and the shortest contact between those is H–N at 2.31 Å. Between atoms other than H it is C–N at 3.24 Å.", "The relaxed crystal is itself among the listed phases, and the Materials Project or the COD lists a sample in its space group.", "No moments survive from a start with parallel spins.", "The band gap is direct, at the zone-boundary point k = (0.5, 0.5, 0). Here k is in the reciprocal axes of the conventional cell."]}, "run_times": {"relaxation_and_ground_state": ["The learned potential PET-MAD, first guess at the structure, which DFT may not use (68 atoms): 32 s on 4 vCPUs (AMD EPYC).", "r²SCAN+rVV10 single point, 2 runs (68 atoms, 18 k-points, spin-polarised): 11 to 13 s each on 16 vCPUs (AMD EPYC).", "r²SCAN+rVV10 relaxation, 5 runs (68 atoms): from 5 s (18 k-points, 2 steps) to 44 s (15 k-points, 7 steps) on 16 vCPUs, summing to 90 s.", "r²SCAN+rVV10 single point with band energies, 2 runs (68 atoms, 18 k-points): 6 s (bands at 5 k-points) and 32 s (bands at 67 k-points) on 16 vCPUs.", "Together these used 43 vCPU-minutes."]}}